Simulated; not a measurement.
{"formula": "Pd3SnTe", "space_group": "Pmmn", "property": "optical response and colour of a metal", "method": {"name": "r²SCAN+rVV10", "program": "dft", "known_error": "In our tests on 21 metals, its reflectance near 633 nm missed the measured one by 4 percentage points in the median, but by 19 to 28 in copper, TiN and AuAl₂, and in an earlier test by 38 in VN."}, "notes": ["The spectrum is that of independent particles, without local fields or spin–orbit coupling. The free electrons' damping isn't calculated, but taken as 0.1 eV. The transitions between bands are smeared by 0.1 eV, and their lifetimes, which would smooth peaks and dips, are left out.", "A reflectance is a flat surface's at normal incidence, and the colour is that of its mirror reflection in daylight. They and ε are means over polarisations. The film is free-standing and has that mean ε, and the sunlight is AM1.5G. The sphere is far smaller than the wavelength, and a value for a range is a mean over photon energy.", "Local fields would change ε most for light polarised perpendicular to its layers.", "The lowest plasmon is taken as the first energy at which ε₁ rises through zero with an ε₂ under 2, or under 5 if that zero is sharp. The strongest peak of energy loss can lie far higher. Over 8 eV ε₁ often grazes zero, so the plasmon can be many eV wide, and another zero could have counted. Its energy hasn't been tested against measurement."], "values": {"unscreened_plasma_energy_of_free_electrons_eV": 4.54, "least_unscreened_plasma_energy_over_polarisations_eV": 2.01, "polarisation_of_plasmon_and_onset": "along b", "lowest_plasmon_eV": 16.01, "interband_onset_eV": null, "reflectance_percent": {"450 nm": 50, "550 nm": 62, "633 nm": 66, "650 nm": 66}, "permittivity_at_633_nm": {"ε1": -10, "ε2": 17}, "interband_ε2": {"0.5 eV": 65, "0.75 eV": 38, "1 eV": 41, "1.25 eV": 37, "1.5 eV": 30, "2 eV": 16, "3 eV": 7.9, "5 eV": 7.6}, "plasmonic_quality_−ε1/ε2_at_633_nm": 0.59, "colour_CIELAB": {"L*": 83, "a*": -1, "b*": 10, "C*": 10}, "sunlight_absorbed_by_an_opaque_piece_percent": 36, "daylight_through_a_10_nm_film_percent": 30, "width_of_hyperbolic_range_eV": 0.0, "absorption_of_a_small_sphere_in_water_um2_per_um3": {"400 to 700 nm": 23, "700 to 1350 nm": 3.8}, "mean_interband_ε2_from_800_to_2500_nm": 40}, "structure": {"origin_choice": 2, "cell": {"a": 3.399, "b": 3.56, "c": 15.604}, "sites": [["Pd", "2a", 0.25, 0.25, 0.0476], ["Pd", "2a", 0.25, 0.25, 0.2252], ["Pd", "2a", 0.25, 0.25, 0.6792], ["Sn", "2a", 0.25, 0.25, 0.8673], ["Te", "2a", 0.25, 0.25, 0.3953]], "relaxed_in": "r²SCAN+rVV10", "starting_structure": "a calculated one from the Alexandria database"}, "ground_state": {"method": "r²SCAN+rVV10", "program": "dft", "energy_above_hull_meV_per_atom": 76, "magnetic_order": "none"}, "notes_on_the_results": {"notes": ["The free electrons' plasma energy is 4.54 eV (5.3 along a, 5.4 along b and 2.0 along c). The plasmon is given for light polarised along b, where the crystal conducts best. That polarisation's ε₁ first rises through zero at 3.79 eV, but with an ε₂ of 7.3 that is too damped to count as a plasmon. The lowest zero that is sharp, or has little loss, is the plasmon at 16.01 eV.", "For light polarised along b, the ε₂ of the transitions between bands is already over 1 at 0.3 eV, the lowest energy that is looked at, so no onset is given. A clear window, in which it stays under 1 just above the plasmon, is looked for only where the plasmon lies under 5 eV.", "The absorption of a small sphere of it in water has no strong, clear peak between 0.5 and 5 eV, but rises to 57 μm² per μm³ by 5 eV. The sphere's plasmon needs ε₁ near −3.5 and a small ε₂.", "From 4.76 eV to 6.77 eV, ε₁ is negative for one polarisation and positive for another, and that is the widest of several such stretches. But to count as hyperbolic it has to be larger in size than ε₂ in both, and no such range is 0.05 eV wide. Within that stretch it comes nearest at 6.16 eV, where ε is −1.7 + 5.3i along a, −1.3 + 5.3i along b and 1.8 + 6.5i along c.", "The remaining notes are on the crystal's structure and ground state.", "The crystal's relaxation began in space group P2_1/m with 10 atoms in the primitive cell, and ended within 0.03 Å of the higher symmetry of space group Pmmn."]}, "run_times": {"this_property": ["r²SCAN+rVV10 single point with independent-particle optics (10 atoms, 324 k-points, 162-point k-mesh for the optics, 172 bands, k·p interpolation between the k-points): 54 s on 16 vCPUs (Intel Xeon)."]}}